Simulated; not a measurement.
{"what": "The passage of one Mn atom through monolayer 1T-TiS₂ with one S vacancy in the upper face.", "series": ["Metals through monolayer 1T-TiS₂ with one S vacancy in the upper face (the metal changes)", "Mn through openings in monolayer 1T-TiS₂ (the opening changes)", "Mn through sheets with one chalcogen vacancy in the upper face (the sheet changes)"], "method": "Plane-wave PAW DFT in our DFT code, with a smooth cutoff about 480 eV, Gaussian smearing of 0.05 eV, a dipole correction and a search for lower electronic states at each minimum and top. Structures, and every value that names no other method, are from r²SCAN+rVV10 on a shifted 2×2 k-mesh, at its own lattice constant. The values of HSE06+rVV10, rev-vdW-DF2, RPBE are single points at those structures, and not their own minima or saddles. HSE06's rVV10 has our DFT code's own fitted damping. RPBE has no dispersion. Each value under energies includes the change that r²SCAN+rVV10 gave on a shifted 4×4 k-mesh. The periodic cell is neutral, with one guest, and the sheet free-standing, with no substrate, metal film or field. Energies are static, with no zero-point or thermal terms, and with collinear spin and no spin–orbit coupling.", "search": "The learned potential PET-MAD-S 1.6 proposed the structures: it dropped the atom on up to ten spots of each face (or of one, where they're alike) and put it at 16 random places in the sheet, all within 2.6 Å of the defect's middle, and relaxed 11 ways through, of which 3 had their minima relaxed in DFT. The minima and tops given here were then relaxed in r²SCAN+rVV10, with every atom free and the cell fixed, the tops by a climbing elastic band. The atom was also dropped into the widest channel, and straight over the potential's best landing, in r²SCAN+rVV10 itself. The path is the lowest over all those hops, which may be joined through copies by symmetry. Hops that looked far lower than the highest weren't climbed. No path was tried on which the atom stays behind in place of one of the sheet's, so a lower route may exist. Bands were split at their relaxed dips, which then count as stops.", "lab_check": "The barriers are unchecked, as we found no measured one for a metal's passage through a known opening. Against related measurements, mostly on supported sheets or bulk crystals, r²SCAN+rVV10 missed two of our marks. Taking a top under the free atom's energy plus 0.3 eV as passable, it gave 4 of 5 reported outcomes (3 of them inferred with DFT's help), but not the only one that was blocked, Au at bilayer silica. For K on graphene it gave a binding 46% (0.46 eV) stronger, and a height just over 7% lower, than those on graphite, against marks of 25% and 7%. It met our marks on 6 bond lengths in graphene's holes (1.2% off on average; 4 are EXAFS fits of N-doped carbon powders) and on adatoms' sites and magnetism (5 of 6 right, but not Co's site).", "known_errors": "The search can miss a lower path or minimum. A second one, with other random starts and twice the effort, moved 5 of 58 random cases' barriers by over 0.1 eV: one down by 0.4 eV (53%), and four up by 8 to 14%. Another learned potential led DFT to a barrier over 0.1 eV lower in 2 of 27 (by 4 to 5%), and to such a deeper minimum in 1 of 28 (by 7% of its binding). Cells about twice as large moved 10 barriers by 0.05 eV on average (1.5% of their mean, but 45% of the smallest), and their binding energies by up to 7%, though the cases that depend most on the k-mesh weren't among them. In 4 cases VASP, on the same structures, differed by up to 0.02 eV in the barrier (at most 8%) and up to 0.13 eV in the binding energy (29% of that one).", "definitions": "A minimum counts if the guest has pulled none of the sheet's atoms from its place and lies within 3.4 Å of the defect's axis, or else only where no other was found. A landing is the lowest such one that an atom dropped from that side relaxed into, which can lie within the sheet, or at which the proposed paths stopped at over 1.9 Å from the middle on that side, if the way from there has the same top. A barrier is the path's top over that landing, so it leaves out the energy to get away again afterwards. The binding energy is the free atom's and the empty sheet's, less that of the deepest minimum that counts, which needn't lie on the path. A height is over the sheet's middle plane, as that lies about the atom. The solid metal is Mn started in its antiferromagnetic γ form, which in r²SCAN+rVV10 slides to bcc. A stop at which one of the sheet's atoms has crossed to the other face is no landing.", "empty_sheet": {"cell": "Ti16S31", "unstrained_lattice_constant_A": 3.411, "faces_are_alike": false, "widest_straight_channel_radius_to_the_nuclei_A": 1.9, "cell_moment_muB": {"r²SCAN+rVV10": 1.98, "HSE06+rVV10": 2.0, "rev-vdW-DF2": 1.12, "RPBE": 1.4}, "work_function_of_the_upper_face_eV": 5.68, "about": "This is the lowest form that was found from starts near the plain cut. One whose atoms have hopped to other sites could be lower.", "largest_move_as_the_opening_relaxed_A": 0.4}, "free_atom_moment_muB": {"r²SCAN+rVV10": 5.0, "HSE06+rVV10": 5.0, "rev-vdW-DF2": 5.0, "RPBE": 5.0}, "outcome": "A trap lies on the path, out of which the atom has to climb about 2.0 eV in r²SCAN+rVV10, more than the barrier from above.", "energies": {"barrier_from_above_eV": {"r²SCAN+rVV10": 1.48, "HSE06+rVV10": 1.47, "rev-vdW-DF2": 1.34, "RPBE": 1.35}, "barrier_from_below_eV": {"r²SCAN+rVV10": 2.01, "HSE06+rVV10": 2.0, "rev-vdW-DF2": 1.64, "RPBE": 1.81}, "binding_energy_eV": {"r²SCAN+rVV10": 3.36, "HSE06+rVV10": 2.88, "rev-vdW-DF2": 3.3, "RPBE": 2.85}, "top_over_the_free_atom_eV": {"r²SCAN+rVV10": -1.32, "HSE06+rVV10": -0.88, "rev-vdW-DF2": -1.58, "RPBE": -0.97}, "top_over_the_deepest_minimum_eV": {"r²SCAN+rVV10": 2.04, "HSE06+rVV10": 2.01, "rev-vdW-DF2": 1.73, "RPBE": 1.88}, "deepest_minimum_over_the_solid_metal_eV": {"r²SCAN+rVV10": 0.09}, "top_over_the_solid_metal_eV": {"r²SCAN+rVV10": 2.13}, "deepest_minimum_over_an_adatom_on_the_perfect_sheet_eV": {"r²SCAN+rVV10": 0.19, "HSE06+rVV10": 0.04, "rev-vdW-DF2": 0.18, "RPBE": 0.17}, "top_over_an_adatom_on_the_perfect_sheet_eV": {"r²SCAN+rVV10": 2.23, "HSE06+rVV10": 2.05, "rev-vdW-DF2": 1.91, "RPBE": 2.05}}, "agreement": {"barrier_from_above": "The 4 functionals span 0.14 eV (9% of r²SCAN+rVV10's value), and agree on the sign.", "binding_energy": "The 4 functionals span 0.51 eV (15% of r²SCAN+rVV10's value), and agree on the sign.", "top_over_the_free_atom": "The 4 functionals span 0.70 eV (53% of r²SCAN+rVV10's value), and agree on the sign."}, "landing_from_above": {"height_A": 1.26, "nearest_neighbours_A": {"S": [2.24, 2.24, 2.43], "Ti": [2.8, 2.8, 2.86]}, "guest_hirshfeld_moment_muB": 3.97, "guest_bader_charge_e": 0.92, "largest_move_of_a_sheet_atom_A": 0.41, "cell_moment_muB": {"r²SCAN+rVV10": 1.01, "HSE06+rVV10": 1.0, "rev-vdW-DF2": 1.56, "RPBE": 1.23}, "work_function_of_the_upper_face_eV": 5.4}, "landing_from_below": {"height_A": -2.38, "nearest_neighbours_A": {"S": [2.27, 2.27, 2.27]}, "guest_hirshfeld_moment_muB": 4.32, "guest_bader_charge_e": 1.17, "largest_move_of_a_sheet_atom_A": 0.16, "cell_moment_muB": {"r²SCAN+rVV10": 1.04, "HSE06+rVV10": 1.0, "rev-vdW-DF2": 1.81, "RPBE": 1.57}, "work_function_of_the_upper_face_eV": 5.6}, "deepest_minimum": {"height_A": 2.34, "nearest_neighbours_A": {"S": [2.26, 2.28, 2.28], "Ti": [2.92, 3.18]}, "guest_hirshfeld_moment_muB": 4.17, "guest_bader_charge_e": 1.13, "sheet_bonds_opened": ["S–Ti from 2.45 to 4.38 Å"], "sheet_bonds_made": ["S–Ti from 4.40 to 2.56 Å"], "largest_move_of_a_sheet_atom_A": 3.28, "cell_moment_muB": {"r²SCAN+rVV10": 1.0, "HSE06+rVV10": 1.0, "rev-vdW-DF2": 1.52, "RPBE": 1.19}, "work_function_of_the_upper_face_eV": 5.02}, "top_of_the_path": {"height_A": -0.44, "nearest_neighbours_A": {"S": [2.23, 2.31, 2.5], "Ti": [2.52, 2.55, 3.16, 3.16]}, "guest_hirshfeld_moment_muB": 3.71, "guest_bader_charge_e": 0.86, "sheet_bonds_opened": ["S–Ti from 2.41 to 4.07 Å"], "largest_move_of_a_sheet_atom_A": 0.97, "cell_moment_muB": {"r²SCAN+rVV10": 1.0, "HSE06+rVV10": 1.0, "rev-vdW-DF2": 1.6, "RPBE": 1.2}, "work_function_of_the_upper_face_eV": 5.65, "energy_of_bending_the_sheet_alone_eV": 2.32}, "lower_minimum_away_from_the_opening": {"under_the_deepest_that_counts_eV": 0.08, "height_A": 2.53, "from_the_axis_A": 3.96, "nearest_neighbours_A": {"S": [2.27, 2.28, 2.28], "Ti": [3.19]}}, "path": {"about": "From above to below, in r²SCAN+rVV10, without the finer mesh. Energies count from the landing from above, and the images' include the smearing's entropy.", "steps": [{"minimum_eV": 0.0, "height_A": 1.26, "nearest_neighbours_A": {"S": [2.24, 2.24, 2.43], "Ti": [2.8, 2.8, 2.86]}}, {"hop": "climbed", "top_eV": 1.19, "images_height_A": [1.26, 1.16, 0.87, 0.66, 0.94, 1.04, 1.26, 1.85, 2.34], "images_eV": [0.0, 0.45, 1.19, 1.07, 1.11, 1.02, 0.57, -0.07, -0.57], "images_cell_moment_muB": [1.0, 1.0, 1.0, 1.0, 1.0, 1.0, 1.0, 1.0, 1.0]}, {"minimum_eV": -0.57, "height_A": 2.34, "nearest_neighbours_A": {"S": [2.26, 2.28, 2.28], "Ti": [2.92, 3.18]}}, {"hop": "climbed", "top_eV": 1.48, "images_height_A": [2.34, 1.58, 1.04, 0.85, 0.4, -0.44, -1.33, -2.15, -2.38], "images_eV": [-0.57, 0.17, 1.04, 1.08, 1.27, 1.48, 0.74, -0.03, -0.52], "images_cell_moment_muB": [1.0, 1.0, 1.0, 1.0, 1.0, 1.0, 1.0, 1.0, 1.0]}, {"minimum_eV": -0.51, "height_A": -2.38, "nearest_neighbours_A": {"S": [2.27, 2.27, 2.27]}}], "crosses_this_far_from_the_axis_A": 1.2, "higher_paths_tops_eV": [1.53, 1.53]}, "structures": {"about": "Cartesian positions in Å, from r²SCAN+rVV10, of the guest and of 24 of the sheet's atoms about its way.", "cell": [[13.645, 0.0, 0.0], [-6.822, 11.817, 0.0], [0.0, 0.0, 17.0]], "empty": ["Ti -1.99 1.11 -0.25", "S -1.68 -0.97 -1.39", "Ti -3.43 4.00 0.07", "S -1.72 2.87 1.35", "S -3.55 2.06 -1.51", "Ti -0.02 -2.27 -0.25", "S 1.62 -2.92 1.35", "S 0.01 -4.10 -1.51", "Ti 2.00 1.15 -0.21", "S 3.35 0.04 1.37", "S 1.65 -0.95 -1.35", "Ti 0.01 3.92 -0.02", "S 1.71 2.89 1.37", "S 0.00 1.90 -1.35", "S -1.72 4.93 -1.38", "Ti 3.41 -1.94 -0.01", "Ti 3.46 4.02 0.05", "S 3.56 2.05 -1.51", "S 1.72 4.94 -1.39", "Ti -5.21 0.97 0.05", "S -3.34 0.03 1.36", "S -5.14 -0.99 -1.39", "Ti -3.42 -1.97 0.00", "S -1.64 -2.91 1.36"], "landing_from_above": ["Mn 0.00 1.64 1.47", "Ti -2.14 1.03 -0.23", "S -1.71 -0.97 -1.42", "Ti -3.47 3.98 0.05", "S -1.85 2.91 1.48", "S -3.62 2.09 -1.52", "Ti 0.00 -2.27 -0.30", "S 1.62 -2.89 1.31", "S 0.00 -4.09 -1.55", "Ti 2.14 1.03 -0.23", "S 3.41 -0.01 1.39", "S 1.71 -0.97 -1.42", "Ti 0.00 4.12 0.05", "S 1.85 2.91 1.48", "S 0.00 1.79 -0.96", "S -1.70 4.90 -1.35", "Ti 3.43 -1.99 -0.03", "Ti 3.47 3.98 0.05", "S 3.62 2.09 -1.52", "S 1.71 4.90 -1.35", "Ti -5.26 0.99 0.02", "S -3.41 -0.01 1.39", "S -5.15 -0.99 -1.42", "Ti -3.44 -1.99 -0.04", "S -1.62 -2.90 1.31"], "landing_from_below": ["Mn 0.00 0.00 -2.46", "Ti -2.03 1.17 -0.21", "S -1.74 -1.00 -1.42", "Ti -3.46 4.03 0.05", "S -1.70 2.88 1.35", "S -3.57 2.06 -1.52", "Ti 0.00 -2.35 -0.21", "S 1.64 -2.90 1.34", "S 0.00 -4.13 -1.52", "Ti 2.03 1.17 -0.21", "S 3.33 0.03 1.34", "S 1.74 -1.00 -1.42", "Ti 0.00 4.07 0.05", "S 1.69 2.88 1.34", "S 0.00 2.01 -1.42", "S -1.71 4.95 -1.39", "Ti 3.53 -2.04 0.05", "Ti 3.46 4.03 0.06", "S 3.58 2.06 -1.52", "S 1.71 4.95 -1.39", "Ti -5.22 0.98 0.05", "S -3.34 0.03 1.35", "S -5.14 -0.99 -1.39", "Ti -3.52 -2.03 0.05", "S -1.65 -2.90 1.34"], "deepest_minimum": ["Mn -0.03 1.97 2.34", "Ti -1.78 1.29 0.11", "S -0.09 -0.07 1.34", "Ti -3.50 3.94 -0.08", "S -1.81 3.13 1.53", "S -3.42 1.96 -1.46", "Ti 0.24 -2.20 0.17", "S 1.80 -3.06 1.46", "S -0.01 -3.90 -1.42", "Ti 1.75 0.93 -0.13", "S 3.39 -0.01 1.33", "S 1.58 -1.05 -1.42", "Ti 0.00 4.00 -0.10", "S 1.76 2.97 1.38", "S -0.09 1.92 -1.41", "S -1.74 4.90 -1.49", "Ti 3.47 -1.99 -0.10", "Ti 3.47 3.97 -0.12", "S 3.36 1.95 -1.50", "S 1.70 4.89 -1.53", "Ti -5.16 0.94 -0.10", "S -3.40 -0.06 1.26", "S -5.10 -1.05 -1.45", "Ti -3.75 -2.16 0.13", "S -1.75 -2.91 1.29"], "top_of_the_path": ["Mn -0.21 0.78 -0.58", "Ti -2.60 0.96 0.19", "S -1.76 -0.88 -0.99", "Ti -3.45 3.99 -0.08", "S -1.42 2.67 1.06", "S -3.70 1.96 -1.46", "Ti -0.02 -2.31 0.03", "S 1.70 -2.93 1.48", "S 0.00 -4.03 -1.38", "Ti 2.30 1.23 -0.55", "S 3.35 0.12 1.27", "S 1.51 -0.91 -1.26", "Ti 0.17 3.91 -0.47", "S 1.74 2.85 1.04", "S 0.51 2.27 -2.08", "S -1.75 4.93 -1.53", "Ti 3.43 -1.98 0.06", "Ti 3.57 4.09 -0.08", "S 3.87 2.20 -1.74", "S 1.90 5.11 -1.56", "Ti -5.43 0.97 0.16", "S -3.77 -0.11 1.78", "S -5.15 -1.03 -1.22", "Ti -3.56 -2.08 0.34", "S -1.68 -2.97 1.59"]}, "run_times": ["relaxation with r²SCAN+rVV10 in our DFT code (3 atoms): 6 s on 8 vCPUs (AMD EPYC).", "starting structures, relaxed by the learned potential PET-MAD-S 1.6 (47 atoms): 35 s on 4 vCPUs (AMD EPYC).", "r²SCAN+rVV10 relaxations in our DFT code, with searches for lower electronic states, 29 runs (47 to 48 atoms): 149 to 3,517 s each on 16 vCPUs (AMD EPYC, Intel Xeon).", "a search for resting places and paths, by the learned potential PET-MAD-S 1.6 (48 atoms): 641 s on 8 vCPUs (Intel Xeon).", "r²SCAN+rVV10 climbing elastic band in our DFT code, with a search for lower electronic states at its top, 7 runs (48 atoms): 1,057 to 4,563 s each on 16 vCPUs (AMD EPYC, AMD EPYC 9755, Intel Xeon, Intel Xeon Platinum 8488C).", "single points in our DFT code, with searches for lower electronic states, by r²SCAN+rVV10, rev-vdW-DF2, RPBE, 6 runs (1 to 48 atoms): 38 to 991 s each on 16 vCPUs (AMD EPYC, AMD EPYC 9755, Intel Xeon).", "HSE06+rVV10 single point in our DFT code, started from r²SCAN+rVV10's, with searches for lower electronic states, 4 runs (48 atoms): 41 to 80 s each on one H100.", "single points in our DFT code, with searches for lower electronic states, by r²SCAN+rVV10 (47 atoms): 496 s on 16 vCPUs (AMD EPYC 9755).", "HSE06+rVV10 single point in our DFT code, started from r²SCAN+rVV10's, with searches for lower electronic states, 2 runs (1 to 47 atoms): 14 to 43 s each on one H200.", "r²SCAN+rVV10 relaxation of the solid metal in our DFT code (2 atoms): 13 s on 8 vCPUs (AMD EPYC)."]}